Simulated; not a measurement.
{"material": "amorphous Si₉₄Al₆ oxynitride with 13% N", "nominal_atomic_percent": {"Al": 2.11, "N": 8.44, "O": 56.47, "Si": 32.99}, "how_its_cells_were_made": "The learned potential PET-MAD-S 1.6 cooled 6 melts of about 98 atoms (starting temperature 4100 to 4500 K) at 91 to 99 K/ps, with its pressure corrected to DFT's, to 45% of their starting temperature, and then to 300 K in a few ps. VASP, in r²SCAN+rVV10 without spin, then relaxed each glass's atoms and volume at 0 K. Springs kept the hot anions from pairing. So fast a quench leaves more disorder than a real glass has, and the composition may really crystallise or unmix.", "cell": "Number 3 of 6. One cell's values scatter about the glass's.", "atoms_in_the_cell": {"Al": 2, "N": 8, "O": 55, "Si": 32}, "structure": {"method": "A learned potential's quench, last relaxed in r²SCAN+rVV10 by our DFT code.", "cubic_cell_side_angstrom": 11.223, "positions_angstrom": {"Al": [[2.97, 2.2, 6.4], [6.53, 9.98, 1.13]], "N": [[8.21, 1.68, 11.01], [7.63, 10.13, 10.81], [10.48, 2.84, 1.27], [11.08, 3.94, 3.95], [4.6, 6.62, 10.4], [7.29, 6.52, 6.34], [7.35, 10.95, 8.47], [6.48, 8.06, 1.23]], "O": [[0.54, 1.5, 3.43], [4.02, 0.88, 6.33], [1.11, 10.69, 9.61], [11.09, 10.89, 7.32], [10.38, 6.53, 4.17], [7.17, 0.21, 1.93], [0.49, 10.35, 2.42], [4.32, 3.74, 6.42], [5.85, 4.43, 0.04], [3.36, 1.75, 1.36], [6.92, 7.35, 3.82], [1.77, 3.77, 2.06], [10.5, 10.84, 4.77], [4.44, 11.16, 3.93], [9.28, 4.73, 5.86], [7.34, 6.47, 10.45], [3.02, 8.88, 9.53], [4.54, 3.97, 2.22], [0.52, 5.38, 6.17], [10.91, 5.46, 1.78], [4.43, 7.78, 7.71], [8.02, 9.33, 6.27], [2.69, 5.45, 7.78], [10.42, 9.02, 9.12], [4.75, 6.96, 5.29], [1.91, 9.3, 0.54], [9.87, 6.56, 9.78], [3.79, 9.33, 5.56], [8.31, 5.04, 8.38], [4.68, 4.33, 8.96], [9.64, 7.39, 7.22], [2.76, 9.1, 3.04], [8.79, 0.68, 6.45], [6.96, 3.75, 6.63], [6.0, 4.89, 4.58], [2.11, 2.8, 5.09], [2.61, 2.82, 7.97], [8.84, 4.33, 10.81], [0.46, 7.83, 2.24], [4.82, 10.45, 1.18], [7.02, 2.91, 1.85], [5.64, 2.24, 4.76], [7.58, 8.22, 8.51], [6.37, 11.16, 5.8], [6.92, 5.49, 2.08], [3.26, 4.16, 11.19], [0.75, 7.03, 8.27], [9.85, 0.31, 9.53], [8.98, 7.25, 2.11], [3.34, 0.11, 10.55], [11.03, 1.94, 5.93], [2.26, 7.36, 6.14], [1.87, 10.87, 4.65], [5.59, 1.46, 0.13], [5.65, 8.7, 9.91]], "Si": [[0.12, 3.94, 2.19], [3.23, 10.1, 4.25], [10.93, 10.53, 8.88], [10.48, 7.5, 8.61], [7.61, 10.86, 6.76], [10.48, 6.79, 2.56], [4.52, 4.88, 10.47], [6.98, 1.5, 1.01], [3.79, 7.87, 6.2], [10.35, 0.48, 6.13], [3.19, 3.38, 1.43], [3.54, 4.1, 7.87], [6.09, 7.32, 11.0], [0.6, 2.58, 4.64], [8.29, 0.28, 9.99], [8.57, 5.6, 9.86], [8.0, 4.99, 6.81], [2.35, 10.08, 10.41], [9.28, 2.94, 0.25], [7.08, 9.51, 9.35], [6.24, 6.46, 4.99], [1.44, 9.09, 2.06], [5.13, 0.73, 5.19], [6.05, 4.21, 1.64], [5.75, 3.63, 5.57], [10.6, 5.16, 5.02], [7.36, 7.05, 2.29], [0.52, 11.17, 3.78], [1.5, 6.28, 7.06], [8.11, 7.89, 7.0], [4.27, 0.61, 0.57], [4.25, 7.91, 9.3]]}}, "density": {"method": "The volume that VASP's r²SCAN+rVV10 gave after the learned potential's quench.", "known_error": "It was 4% from the measured density (root mean square) in 45 oxide glasses and dense films.", "g_per_cm3": 2.28}, "thermal_conductivity": {"method": "Calculated by the harmonic theory of Allen and Feldman, in r²SCAN+rVV10 without spin, by our plane-wave PAW DFT code. That relaxed the cell's atoms again at its volume, to 0.003 eV/Å, and found its force constants by perturbation theory, at 500 eV and Γ. They were interpolated to 4×4×4 wavevectors, with the long-ranged forces of the Born charges. A mode's diffusivity sums its couplings to the others by the heat flux, and we gave that sum's delta function a Gaussian's standard deviation of 1.6 meV, which is four spacings of the lower half of the modes. The modes have Bose–Einstein statistics, and the structure is frozen at every temperature. Anharmonicity, the long free paths of sound waves, any electrons' heat and a film's interfaces are left out.", "known_error": "It usually reads low, and it failed its check on films. For about 55 bulk oxide glasses at room temperature, it gave a median 0.8 of the measured value, and 0.65 to 1.1 for eight in ten. About a quarter of those were measured as diffusivities, which we multiplied by our own heat capacities. For 19 oxide and nitride films the median was 0.8 too, but that range was 0.5 to 1.6, and it predicted the changes between one laboratory's films no better than assuming none. In–Zn and In–Ga–Zn oxides read 0.45 to 0.75, and no oxide of Hf or Zr could be checked. Other temperatures are nearly unchecked, and the cold values can be much lower still, as Si₃N₄'s was at 100 K.", "at_300_k_w_per_m_k": 0.98, "along_x_y_and_z_at_300_k_w_per_m_k": [1.15, 0.992, 0.801], "by_temperature_w_per_m_k": {"100 K": 0.475, "150 K": 0.671, "200 K": 0.807, "250 K": 0.906, "300 K": 0.98, "400 K": 1.08, "500 K": 1.15, "600 K": 1.19}}, "dielectric_response": {"method": "Perturbation theory in r²SCAN+rVV10 by our DFT code, on a shifted 2×2×2 mesh, with the ions' part from the harmonic modes at Γ. One soft mode can dominate that part in a cell.", "known_error": "These weren't themselves checked against measurements. In 356 oxide cells both constants were a median 2% above those of a method in VASP, whose static constant erred by about 25% against measured oxides. That one was 1.6 to 1.8 times too high for five of nine films with much La or Zr, and only 0.4 to 0.6 of the four highest measured constants, those of Nb₂O₅, SrTa₂O₆, LaLuO₃ and a bismuth borate.", "electronic_dielectric_constant": 2.32, "static_dielectric_constant": 4.22, "mean_born_charges_e": {"Al": 2.52, "N": -1.92, "O": -1.66, "Si": 3.18}}, "run_times": ["r²SCAN+rVV10 relaxation, perturbation theory with a field and Allen–Feldman sums in our DFT code (97 atoms): 460 s on 16 vCPUs (AMD EPYC)."]}